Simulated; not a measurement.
{"formula": "Y2Ag5F12", "space_group": "C2/m", "property": "effective masses", "method": {"name": "r²SCAN without spin–orbit coupling or phonons, as the bare bands' conductivity masses, averaged over each edge's carriers at 300 K", "program": "The DFT code and BoltzTraP2 26.3.1"}, "notes": ["A carrier's mass is the harmonic mean over directions.", "The distance to the next band is the least at one k-point, among the states within 0.1 eV of the edge.", "The masses are averaged over magnetic domains.", "The moments are held in their order, which a real crystal may have lost at 300 K. Another order, even of nearly the same energy, can halve or double a heavy mass.", "Values are capped at 50 mₑ. A heavier mass is only rough, and the interpolation's noise can make it far too light.", "The remaining notes are on the crystal's structure and ground state.", "r²SCAN can choose the wrong magnetic order, or give one to a crystal that really has none."], "caution": "Some of these results are doubtful; see the notes after them.", "values": {"electron_mass_mₑ": 29, "electron_masses_by_direction_mₑ": {"along b": 12, "at 7° from [101]": "over 50", "at 19° from [10−1]": "over 50"}, "electron_density_of_states_mass_mₑ": 17, "effective_density_of_conduction_states_at_300_K_per_cm3": 1.8e+21, "distance_to_the_next_conduction_band_of_its_spin_eV": 1.27, "hole_mass_mₑ": "over 50", "hole_masses_by_direction_mₑ": {"along b": 44, "at 14° from a": 49, "at 14° from the normal to the ab plane": "over 50"}, "hole_density_of_states_mass_mₑ": 14, "effective_density_of_valence_states_at_300_K_per_cm3": 1.4e+21, "distance_to_the_next_valence_band_of_its_spin_eV": 0.04}, "structure": {"cell": {"a": 10.252, "b": 6.998, "c": 8.342, "beta": 89.07}, "sites": [["Ag", "2a", 0, 0, 0], ["Ag", "4i", 0.2629, 0, 0.8428], ["Ag", "4i", 0.2975, 0, 0.1685], ["Y", "4h", 0, 0.2449, 0.5], ["F", "4i", 0.105, 0, 0.3979], ["F", "4i", 0.4021, 0, 0.6023], ["F", "8j", 0.126, 0.2191, 0.0837], ["F", "8j", 0.1352, 0.2292, 0.6928]], "relaxed_in": "r²SCAN", "starting_structure": "a calculated one from the Alexandria database"}, "ground_state": {"method": "r²SCAN", "program": "dft", "energy_above_hull_meV_per_atom": 125, "magnetic_order": "antiferromagnetic"}, "notes_on_the_results": {"notes": ["Electrons: 11.8 mₑ along b, 64 at 7° from [101] and 330 at 19° from [10−1], with a harmonic mean of 29.0. Their density-of-states mass, with all bands and valleys, is 17.0 mₑ. At the edge's own wavevector, the next band of its spin lies 2.67 eV higher. Among the states within 0.1 eV of the edge, that vertical distance falls to about 1.27 eV.", "Holes: 44.1 mₑ along b, 48.8 at 14° from a and 130 at 14° from the normal to the ab plane, with a harmonic mean of 59. Their density-of-states mass, with all bands and valleys, is 14.4 mₑ. At the edge's own wavevector, the next band of its spin lies 0.10 eV lower. Among the states within 0.1 eV of the edge, that vertical distance falls to about 0.04 eV.", "The gap of these bands, 0.70 eV, is well under HSE06's, 1.96, so their edges may be other states than the real ones, or have other shapes.", "The magnetic cell is twice as large as the crystal's primitive cell. That folds the bands, so the next band can be the same one, brought from another wavevector.", "The remaining notes are on the crystal's structure and ground state.", "Without a U, the gap in r²SCAN of a compound with moments on an open d shell can be several times too narrow."], "on_the_method": {"known_error": "We have no test on magnets or on bands as narrow as its electrons' and holes', whose masses depend strongly on the functional, and whose real carriers often hop as small polarons."}}, "run_times": {"this_property": ["r²SCAN single point with band energies, 8 runs (38 atoms, 72 k-points, spin-polarised): from 57 s (bands at 1 k-point) to 2.9 min (bands at 145 k-points) on 16 vCPUs (AMD EPYC), summing to 18 min.", "BoltzTraP2, band interpolation and Boltzmann transport (38 atoms, 18 bands, 300 irreducible k-points): 3 s on 4 vCPUs (AMD EPYC).", "Together these used 4.9 vCPU-hours."]}}